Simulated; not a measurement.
{"formula": "Fe5Ti3O12", "space_group": "P1", "property": "a calculation that gave no result", "of": {"calculation": "the spins' linear response", "settings": {"transition": "Curie", "functional": "r2SCAN"}}, "method": {"name": "the spins' linear response, for the crystal as relaxed in r²SCAN+U (U = 2.5 eV on Fe and 1.4 eV on Ti)", "program": "dft"}, "notes": ["The remaining notes are on the crystal's structure and ground state.", "In our tests on oxides, the gap in r²SCAN with a U missed measured ones by 0.5 eV on average, and was about as often too wide as too narrow.", "r²SCAN+U can choose the wrong magnetic order, or give one to a crystal that really has none."], "structure": {"cell": {"a": 5.121, "b": 5.524, "c": 7.417, "alpha": 95.29, "beta": 90.18, "gamma": 89.54}, "sites": [["Fe", "1a", 0, 0, 0], ["Fe", "1a", 0.0013, 0.4244, 0.7967], ["Fe", "1a", 0.4942, 0.9341, 0.793], ["Fe", "1a", 0.5083, 0.9346, 0.2874], ["Fe", "1a", 1.0075, 0.428, 0.2918], ["Ti", "1a", 0.0013, 1, 0.4963], ["Ti", "1a", 0.4987, 0.5107, 0.0043], ["Ti", "1a", 0.5003, 0.5025, 0.5018], ["O", "1a", 0.1258, 0.0639, 0.2487], ["O", "1a", 0.1806, 0.3655, 0.5583], ["O", "1a", 0.1874, 0.7097, 0.906], ["O", "1a", 0.3008, 0.239, 0.914], ["O", "1a", 0.3324, 0.8609, 0.5444], ["O", "1a", 0.3805, 0.552, 0.2417], ["O", "1a", 0.6492, 0.5511, 0.7371], ["O", "1a", 0.6566, 0.8599, 0.0412], ["O", "1a", 0.6926, 0.2327, 0.4205], ["O", "1a", 0.8181, 0.7237, 0.4173], ["O", "1a", 0.8234, 0.365, 0.0385], ["O", "1a", 0.8761, 0.0647, 0.7359]], "relaxed_in": "r²SCAN+U (U = 2.5 eV on Fe and 1.4 eV on Ti)", "starting_structure": "a calculated one from the Materials Project"}, "ground_state": {"method": "r²SCAN+U", "program": "dft", "energy_above_hull_meV_per_atom": 28, "magnetic_order": "ferrimagnetic"}, "notes_on_the_results": {"notes": ["The calculation in r²SCAN gave no ordering temperature. The response leaves out the U with which the crystal was relaxed. In this calculation its electrons settled in a metallic state, which is probably not their lowest, so there are no values."]}, "run_times": {"this_calculation": ["r²SCAN single point (20 atoms, 72 k-points, spin-polarised, light settings): 36 s on 16 vCPUs (AMD EPYC)."]}}